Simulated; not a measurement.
{"formula": "MgIn2Se2S2", "space_group": "R-3m", "property": "spin–orbit splittings at the band edges", "method": {"name": "r²SCAN with spin–orbit coupling", "program": "dft", "known_error": "In our tests on 11 semiconductors with no atom heavier than tellurium, r²SCAN's split-off energies were typically 5% under the measured ones (in Carrier and Wei, arXiv:cond-mat/0403409), while its gaps are usually too narrow, and its spin splittings have had only one test against measurement (Sakano et al., arXiv:1205.3005)."}, "notes": ["The bands, and so the gap, were made self-consistent with spin–orbit coupling, with no atom moved.", "The crystal has an inversion, which with time reversal keeps every level twofold, so no band's spins are split.", "The remaining notes are on the crystal's structure and ground state.", "The gap in r²SCAN+rVV10 is typically 20 to 30% too narrow, by our tests."], "structure": {"cell": {"a": 3.986, "c": 38.939}, "sites": [["Mg", "3a", 0, 0, 0], ["In", "6c", 0, 0, 0.2397], ["Se", "6c", 0, 0, 0.1259], ["S", "6c", 0, 0, 0.3009]], "relaxed_in": "r²SCAN+rVV10", "starting_structure": "a calculated one, made by putting other elements into a structure from the Materials Project or the Crystallography Open Database and relaxing it with the learned potential PET-OMat"}, "values": {"r²SCAN_gap_without_the_coupling_eV": 1.65, "r²SCAN_gap_with_the_coupling_eV": 1.61, "valence_top_at": "Γ", "conduction_bottom_at": "Γ", "valence_spin_splitting_meV": 0, "valence_spin_splitting_coefficient_α_eV_Å": 0, "conduction_spin_splitting_meV": 0, "conduction_spin_splitting_coefficient_α_eV_Å": 0}, "ground_state": {"method": "r²SCAN+rVV10", "program": "dft", "energy_above_hull_meV_per_atom": 9, "magnetic_order": "none"}, "notes_on_the_results": {"notes": ["Without the coupling, neither edge is a threefold level that lies clear of the other bands, so no split-off energy is given."]}, "run_times": {"this_property": ["r²SCAN single point, 2 runs (7 atoms): 5 s (64 k-points) and 9 s (256 k-points) on 4 vCPUs (AMD EPYC).", "r²SCAN single point with band energies, 3 runs (7 atoms, 64 k-points): from 6 s (bands at 11 k-points) to 7 s (bands at 14 k-points) on 4 vCPUs (AMD EPYC), summing to 20 s.", "r²SCAN+SOC single point with band energies (7 atoms, 64 k-points, with a search for the band edges over many further k-points): 6 s on 16 vCPUs (AMD EPYC).", "Together these used 3.9 vCPU-minutes."]}}